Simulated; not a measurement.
{"material": "amorphous Sb₃₇Te₅₅Se₈", "nominal_atomic_percent": {"Sb": 37.0, "Se": 8.0, "Te": 55.0}, "how_its_cells_were_made": "A learned potential (a NEP) cooled 6 melts of about 100 atoms (starting temperature 1200 K) at 0.7 to 6.3 K/ps, under 0.3 GPa, and another, PET-MAD, annealed them. VASP, in r²SCAN+rVV10 without spin, then relaxed each glass's atoms and volume at 0 K. The melts were cooled under a load, which was chosen to bring six trial glasses near their measured densities. So fast a quench leaves more disorder than a real glass has, and the composition may really crystallise or unmix.", "remarks": ["Some of these results are doubtful; see the notes after them."], "cell": "Number 5 of 5. One cell's values scatter about the glass's.", "atoms_in_the_cell": {"Sb": 38, "Se": 8, "Te": 56}, "structure": {"method": "A learned potential's quench, last relaxed in r²SCAN+rVV10 by our DFT code.", "cubic_cell_side_angstrom": 15.296, "positions_angstrom": {"Sb": [[2.88, 9.86, 3.11], [7.67, 3.2, 0.25], [15.02, 6.44, 11.7], [11.95, 5.44, 5.69], [9.62, 6.35, 2.14], [1.91, 14.8, 8.9], [6.74, 3.84, 7.91], [12.35, 14.72, 0.21], [5.64, 8.03, 14.07], [6.09, 14.46, 6.51], [2.92, 4.97, 14.05], [5.03, 2.77, 11.5], [13.68, 8.63, 8.31], [1.75, 14.26, 13.15], [2.24, 2.27, 5.73], [14.57, 12.06, 10.57], [8.75, 4.47, 11.63], [5.47, 15.03, 14.8], [14.65, 6.86, 1.54], [7.38, 11.31, 8.86], [3.89, 6.76, 5.35], [15.05, 4.02, 8.72], [14.79, 2.47, 2.02], [7.01, 13.14, 4.05], [9.35, 13.76, 12.22], [10.9, 9.11, 4.98], [3.96, 2.59, 1.92], [12.26, 11.19, 13.39], [12.7, 1.28, 6.53], [3.64, 11.52, 10.78], [14.5, 12.08, 6.32], [6.39, 8.23, 11.21], [10.2, 13.44, 6.0], [9.34, 7.32, 8.36], [10.35, 2.3, 3.14], [11.66, 3.69, 14.73], [14.44, 11.04, 2.12], [7.11, 10.82, 1.44]], "Se": [[9.9, 1.76, 0.2], [8.45, 11.53, 5.58], [9.58, 6.81, 5.32], [5.52, 5.41, 14.22], [0.29, 3.97, 11.4], [5.16, 12.34, 8.16], [9.37, 14.58, 3.84], [13.78, 9.48, 10.76]], "Te": [[2.41, 5.23, 1.53], [1.79, 0.85, 2.65], [2.13, 7.76, 12.86], [4.8, 3.29, 4.91], [14.75, 13.25, 0.29], [6.58, 11.09, 11.72], [7.93, 4.24, 3.04], [14.34, 3.41, 5.64], [5.67, 1.5, 9.03], [4.61, 7.05, 2.55], [12.29, 6.18, 8.76], [7.09, 1.77, 5.56], [12.04, 8.29, 13.7], [13.09, 2.01, 9.21], [5.72, 5.24, 10.29], [5.06, 10.83, 4.95], [3.65, 13.45, 1.04], [0.18, 14.8, 6.33], [1.89, 8.75, 5.52], [12.96, 0.64, 3.12], [3.14, 14.57, 6.02], [8.16, 8.76, 15.13], [9.22, 7.63, 11.24], [10.79, 9.79, 7.82], [14.62, 5.33, 14.46], [6.72, 8.67, 7.97], [15.28, 15.19, 11.12], [12.57, 12.13, 4.23], [6.69, 8.97, 3.65], [2.29, 2.67, 8.59], [1.7, 11.43, 12.93], [10.31, 2.87, 6.01], [8.58, 13.32, 14.95], [11.93, 4.69, 2.67], [4.53, 10.93, 0.23], [13.46, 7.93, 4.82], [6.42, 0.77, 1.94], [9.33, 5.55, 14.69], [1.01, 6.97, 8.86], [10.77, 11.8, 0.52], [12.21, 8.37, 1.13], [1.27, 12.17, 3.61], [14.08, 1.61, 14.64], [12.74, 12.84, 8.48], [1.72, 5.07, 4.95], [12.05, 14.41, 12.58], [10.08, 11.14, 11.63], [1.04, 8.95, 0.68], [8.52, 14.71, 7.97], [1.42, 11.78, 8.73], [3.14, 8.31, 10.28], [3.54, 1.9, 14.39], [4.01, 14.4, 11.36], [11.39, 3.41, 11.97], [9.38, 3.7, 8.97], [7.47, 1.94, 12.63]]}}, "density": {"method": "The volume that VASP's r²SCAN+rVV10 gave after the learned potential's quench.", "known_error": "It was about 4% under the measured density in 32 chalcogenide glasses and films.", "g_per_cm3": 5.76}, "thermal_conductivity": {"method": "Calculated by the harmonic theory of Allen and Feldman, in r²SCAN+rVV10 without spin, by our plane-wave PAW DFT code. That relaxed the cell's atoms again at its volume, to 0.003 eV/Å, and found its force constants by perturbation theory, at 300 eV and Γ. They were interpolated to 4×4×4 wavevectors. The long-ranged forces of the Born charges are left out in this cell, where the filled and empty levels at that k-point, which may be a defect's, lie within 0.5 eV, and the levels there are smeared by 0.05 eV. A mode's diffusivity sums its couplings to the others by the heat flux, and we gave that sum's delta function a Gaussian's standard deviation of 0.27 meV, which is four spacings of the lower half of the modes. The modes have Bose–Einstein statistics, and the structure is frozen at every temperature. Anharmonicity, the long free paths of sound waves, any electrons' heat and a film's interfaces are left out.", "known_error": "It usually reads low, and it failed its check on changes. For about 35 chalcogenide glasses and films at room temperature, it gave a median of about 0.75 of the measured value, and 0.6 to 1.15 for eight in ten. Most bulk selenides read about 0.7, as did Ge₂Sb₂Te₅, the best-measured film, while one laboratory's films and two Te-rich glasses mostly read high. It followed the changes among bulk Ge–Ga–Se glasses, but among like tellurides it did worse than assuming none. Other temperatures are unchecked, and many such glasses soften or crystallise below 600 K.", "cautions": ["Some of these results are doubtful; see the notes after them."], "at_300_k_w_per_m_k": 0.172, "along_x_y_and_z_at_300_k_w_per_m_k": [0.198, 0.158, 0.16], "by_temperature_w_per_m_k": {"100 K": 0.162, "150 K": 0.168, "200 K": 0.17, "250 K": 0.172, "300 K": 0.172, "400 K": 0.173, "500 K": 0.173, "600 K": 0.173}, "notes_on_the_results": {"cautions": ["In this cell, some interpolated modes away from Γ are imaginary, and are left out.", "In this cell, halving or doubling the Gaussian changes the value at 300 K by 31%.", "In this cell, halving or doubling the Gaussian changes the value at 100 K by 33%."]}}, "notes_on_the_results": {"remarks": ["3 of the 6 melts showed Bragg peaks at first, and ended amorphous only when cooled again, faster.", "1 of the 6 melts ended with crystallites or stacked layers, and is left out."]}, "run_times": ["r²SCAN+rVV10 relaxation, perturbation theory and Allen–Feldman sums in our DFT code (102 atoms): 3,468 s on 16 vCPUs (AMD EPYC)."]}